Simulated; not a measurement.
{"series": "on several surfaces: Ti(NMe₂)₄ dissociates at its bond to NMe₂", "what_changes": "the surface", "about": "These values are gathered from the members' own records, and the series may have further members that aren't given here. A pair of members is compared in the methods that have both. The methods disagree on it if two put it in opposite orders, each by more than any stated margin, and it's otherwise too close to tell if one is within that margin. Signs are counted likewise. A percentage is null where the mean size is within the margin. Agreement between methods doesn't show that they're right.", "quantities": [{"quantity": "the barrier from the lowest earlier minimum on the surface to the saddle, in eV", "methods_and_checks": ["Plane-wave PAW DFT on slabs in VASP 6.6.1, with no zero-point terms. A learned potential proposed the structures, r²SCAN+rVV10 converged them, and any other method is a single point on those. This sort of step missed our check against measurements. Against 2 measured activation energies of water's and methanol's sticking on Si(001), with zero-point terms added, r²SCAN+rVV10 was off by 0.45 eV on average (123% of their mean size), and too low in each. On the same structures the error was 0.27 eV (74%) in HSE06-D3(BJ), 0.33 eV (92%) in rev-vdW-DF2, 0.15 eV (40%) in RPBE. An apparent activation energy of sticking is only a rough measure of the saddle's energy from the gas. No precursor was checked. These checks, and any counts of repeated searches, are from calculations in our DFT code, another code. On our DFT code's structures for 81 cases, VASP's barriers and energies differed from that code's by a mean 0.016 eV in r²SCAN+rVV10 (1.4% of their mean size), by 0.009 eV or less in HSE06-D3(BJ) and RPBE (under 1%), and by 0.031 eV in rev-vdW-DF2 (3%). In the 38 quickest of 64 cases that were repeated whole, r²SCAN+rVV10's values differed by a median 0.013 eV (1%). But three of those searches ended with another path or site, and had values up to fourfold, or 1.5 eV, apart. RPBE has no dispersion term, so can put a state that dispersion binds, as it does a large adsorbed molecule, far too high. The methods' agreement is therefore also counted without it."], "members": [{"member": "bare GaN(10-10)", "note": "Its own record lists a doubt. Its path starts with one bond already parted, for which no saddle was located. Its saddle is very loose, or another motion's.", "r²SCAN+rVV10": 0.18, "HSE06-D3(BJ)": 0.14, "rev-vdW-DF2": 0.13, "RPBE": 0.03}, {"member": "bare amorphous InGaZnO₄", "note": "No path was found."}, {"member": "bare monoclinic ZrO₂(-111)", "note": "Its own record lists a doubt.", "r²SCAN+rVV10": 0.82, "HSE06-D3(BJ)": 0.8, "rev-vdW-DF2": 0.69, "RPBE": 0.08}, {"member": "bare β-Si₃N₄(0001)", "note": "Its own record lists a doubt.", "r²SCAN+rVV10": 0.93, "HSE06-D3(BJ)": 0.92, "rev-vdW-DF2": 0.88, "RPBE": 0.85}], "agreement": {"margin": 0.03, "all methods but RPBE": {"on_each_member's_sign": {"agree": 3, "disagree": 0}, "on_each_pair's_order": {"agree": 3, "disagree": 0}}, "all methods": {"on_each_member's_sign": {"agree": 2, "disagree": 0, "too_close_to_tell": 1}, "on_each_pair's_order": {"agree": 3, "disagree": 0}}, "HSE06-D3(BJ) against r²SCAN+rVV10": {"on_each_member's_sign": {"agree": 3, "disagree": 0}, "on_each_pair's_order": {"agree": 3, "disagree": 0}, "mean_difference": -0.0233, "mean_absolute_difference_as_percent_of_the_mean_size": 3.6, "mean_absolute_difference_in_changes_between_members_as_percent_of_their_mean_size": 4.0}, "rev-vdW-DF2 against r²SCAN+rVV10": {"on_each_member's_sign": {"agree": 3, "disagree": 0}, "on_each_pair's_order": {"agree": 3, "disagree": 0}, "mean_difference": -0.0767, "mean_absolute_difference_as_percent_of_the_mean_size": 11.9, "mean_absolute_difference_in_changes_between_members_as_percent_of_their_mean_size": 10.7}, "RPBE against r²SCAN+rVV10": {"on_each_member's_sign": {"agree": 2, "disagree": 0, "too_close_to_tell": 1}, "on_each_pair's_order": {"agree": 3, "disagree": 0}, "mean_difference": -0.323, "mean_absolute_difference_as_percent_of_the_mean_size": 50.3, "mean_absolute_difference_in_changes_between_members_as_percent_of_their_mean_size": 88.0}}}, {"quantity": "the largest rise on the whole way from the reactants to the products, any desorption included, in eV", "methods_and_checks": ["Plane-wave PAW DFT on slabs in VASP 6.6.1, with no zero-point terms. A learned potential proposed the structures, r²SCAN+rVV10 converged them, and any other method is a single point on those. This sort of step missed our check against measurements. Against 2 measured activation energies of water's and methanol's sticking on Si(001), with zero-point terms added, r²SCAN+rVV10 was off by 0.45 eV on average (123% of their mean size), and too low in each. On the same structures the error was 0.27 eV (74%) in HSE06-D3(BJ), 0.33 eV (92%) in rev-vdW-DF2, 0.15 eV (40%) in RPBE. An apparent activation energy of sticking is only a rough measure of the saddle's energy from the gas. No precursor was checked. These checks, and any counts of repeated searches, are from calculations in our DFT code, another code. On our DFT code's structures for 81 cases, VASP's barriers and energies differed from that code's by a mean 0.016 eV in r²SCAN+rVV10 (1.4% of their mean size), by 0.009 eV or less in HSE06-D3(BJ) and RPBE (under 1%), and by 0.031 eV in rev-vdW-DF2 (3%). In the 38 quickest of 64 cases that were repeated whole, r²SCAN+rVV10's values differed by a median 0.013 eV (1%). But three of those searches ended with another path or site, and had values up to fourfold, or 1.5 eV, apart. RPBE has no dispersion term, so can put a state that dispersion binds, as it does a large adsorbed molecule, far too high. The methods' agreement is therefore also counted without it."], "members": [{"member": "bare GaN(10-10)", "note": "Its own record lists a doubt. Its path starts with one bond already parted, for which no saddle was located. Its saddle is very loose, or another motion's.", "r²SCAN+rVV10": 0.18, "HSE06-D3(BJ)": 0.14, "rev-vdW-DF2": 0.13, "RPBE": 0.03}, {"member": "bare amorphous InGaZnO₄", "note": "No path was found."}, {"member": "bare monoclinic ZrO₂(-111)", "note": "Its own record lists a doubt.", "r²SCAN+rVV10": 0.82, "HSE06-D3(BJ)": 0.8, "rev-vdW-DF2": 0.69, "RPBE": 0.81}, {"member": "bare β-Si₃N₄(0001)", "note": "Its own record lists a doubt.", "r²SCAN+rVV10": 0.93, "HSE06-D3(BJ)": 0.92, "rev-vdW-DF2": 0.88, "RPBE": 0.85}], "agreement": {"margin": 0.03, "all methods but RPBE": {"on_each_member's_sign": {"agree": 3, "disagree": 0}, "on_each_pair's_order": {"agree": 3, "disagree": 0}}, "all methods": {"on_each_member's_sign": {"agree": 2, "disagree": 0, "too_close_to_tell": 1}, "on_each_pair's_order": {"agree": 3, "disagree": 0}}, "HSE06-D3(BJ) against r²SCAN+rVV10": {"on_each_member's_sign": {"agree": 3, "disagree": 0}, "on_each_pair's_order": {"agree": 3, "disagree": 0}, "mean_difference": -0.0233, "mean_absolute_difference_as_percent_of_the_mean_size": 3.6, "mean_absolute_difference_in_changes_between_members_as_percent_of_their_mean_size": 4.0}, "rev-vdW-DF2 against r²SCAN+rVV10": {"on_each_member's_sign": {"agree": 3, "disagree": 0}, "on_each_pair's_order": {"agree": 3, "disagree": 0}, "mean_difference": -0.0767, "mean_absolute_difference_as_percent_of_the_mean_size": 11.9, "mean_absolute_difference_in_changes_between_members_as_percent_of_their_mean_size": 10.7}, "RPBE against r²SCAN+rVV10": {"on_each_member's_sign": {"agree": 2, "disagree": 0, "too_close_to_tell": 1}, "on_each_pair's_order": {"agree": 3, "disagree": 0}, "mean_difference": -0.08, "mean_absolute_difference_as_percent_of_the_mean_size": 12.4, "mean_absolute_difference_in_changes_between_members_as_percent_of_their_mean_size": 18.7}}}, {"quantity": "the saddle's energy from the gas, in eV", "methods_and_checks": ["Plane-wave PAW DFT on slabs in VASP 6.6.1, with no zero-point terms. A learned potential proposed the structures, r²SCAN+rVV10 converged them, and any other method is a single point on those. This sort of step missed our check against measurements. Against 2 measured activation energies of water's and methanol's sticking on Si(001), with zero-point terms added, r²SCAN+rVV10 was off by 0.45 eV on average (123% of their mean size), and too low in each. On the same structures the error was 0.27 eV (74%) in HSE06-D3(BJ), 0.33 eV (92%) in rev-vdW-DF2, 0.15 eV (40%) in RPBE. An apparent activation energy of sticking is only a rough measure of the saddle's energy from the gas. No precursor was checked. These checks, and any counts of repeated searches, are from calculations in our DFT code, another code. On our DFT code's structures for 81 cases, VASP's barriers and energies differed from that code's by a mean 0.016 eV in r²SCAN+rVV10 (1.4% of their mean size), by 0.009 eV or less in HSE06-D3(BJ) and RPBE (under 1%), and by 0.031 eV in rev-vdW-DF2 (3%). In the 38 quickest of 64 cases that were repeated whole, r²SCAN+rVV10's values differed by a median 0.013 eV (1%). But three of those searches ended with another path or site, and had values up to fourfold, or 1.5 eV, apart. RPBE has no dispersion term, so can put a state that dispersion binds, as it does a large adsorbed molecule, far too high. The methods' agreement is therefore also counted without it."], "members": [{"member": "bare GaN(10-10)", "note": "Its own record lists a doubt. Its path starts with one bond already parted, for which no saddle was located. Its saddle is very loose, or another motion's.", "r²SCAN+rVV10": -3.95, "HSE06-D3(BJ)": -4.09, "rev-vdW-DF2": -3.39, "RPBE": -0.4}, {"member": "bare amorphous InGaZnO₄", "note": "No path was found."}, {"member": "bare monoclinic ZrO₂(-111)", "note": "Its own record lists a doubt.", "r²SCAN+rVV10": -2.22, "HSE06-D3(BJ)": -2.43, "rev-vdW-DF2": -1.82, "RPBE": 0.81}, {"member": "bare β-Si₃N₄(0001)", "note": "Its own record lists a doubt.", "r²SCAN+rVV10": -5.01, "HSE06-D3(BJ)": -5.29, "rev-vdW-DF2": -4.54, "RPBE": -1.46}], "agreement": {"margin": 0.03, "all methods but RPBE": {"on_each_member's_sign": {"agree": 3, "disagree": 0}, "on_each_pair's_order": {"agree": 3, "disagree": 0}}, "all methods": {"on_each_member's_sign": {"agree": 2, "disagree": 1}, "on_each_pair's_order": {"agree": 3, "disagree": 0}}, "HSE06-D3(BJ) against r²SCAN+rVV10": {"on_each_member's_sign": {"agree": 3, "disagree": 0}, "on_each_pair's_order": {"agree": 3, "disagree": 0}, "mean_difference": -0.21, "mean_absolute_difference_as_percent_of_the_mean_size": 5.6, "mean_absolute_difference_in_changes_between_members_as_percent_of_their_mean_size": 5.0}, "rev-vdW-DF2 against r²SCAN+rVV10": {"on_each_member's_sign": {"agree": 3, "disagree": 0}, "on_each_pair's_order": {"agree": 3, "disagree": 0}, "mean_difference": 0.477, "mean_absolute_difference_as_percent_of_the_mean_size": 12.8, "mean_absolute_difference_in_changes_between_members_as_percent_of_their_mean_size": 5.7}, "RPBE against r²SCAN+rVV10": {"on_each_member's_sign": {"agree": 2, "disagree": 1}, "on_each_pair's_order": {"agree": 3, "disagree": 0}, "mean_difference": 3.38, "mean_absolute_difference_as_percent_of_the_mean_size": 90.6, "mean_absolute_difference_in_changes_between_members_as_percent_of_their_mean_size": 18.6}}}, {"quantity": "the reaction energy, in eV", "methods_and_checks": ["Plane-wave PAW DFT on slabs in VASP 6.6.1, with no zero-point terms. A learned potential proposed the structures, r²SCAN+rVV10 converged them, and any other method is a single point on those. This sort of step missed our check against measurements. Against 2 measured activation energies of water's and methanol's sticking on Si(001), with zero-point terms added, r²SCAN+rVV10 was off by 0.45 eV on average (123% of their mean size), and too low in each. On the same structures the error was 0.27 eV (74%) in HSE06-D3(BJ), 0.33 eV (92%) in rev-vdW-DF2, 0.15 eV (40%) in RPBE. An apparent activation energy of sticking is only a rough measure of the saddle's energy from the gas. No precursor was checked. These checks, and any counts of repeated searches, are from calculations in our DFT code, another code. On our DFT code's structures for 81 cases, VASP's barriers and energies differed from that code's by a mean 0.016 eV in r²SCAN+rVV10 (1.4% of their mean size), by 0.009 eV or less in HSE06-D3(BJ) and RPBE (under 1%), and by 0.031 eV in rev-vdW-DF2 (3%). In the 38 quickest of 64 cases that were repeated whole, r²SCAN+rVV10's values differed by a median 0.013 eV (1%). But three of those searches ended with another path or site, and had values up to fourfold, or 1.5 eV, apart. RPBE has no dispersion term, so can put a state that dispersion binds, as it does a large adsorbed molecule, far too high. The methods' agreement is therefore also counted without it."], "members": [{"member": "bare GaN(10-10)", "note": "Its own record lists a doubt.", "r²SCAN+rVV10": -4.31, "HSE06-D3(BJ)": -4.33, "rev-vdW-DF2": -3.75, "RPBE": -0.68}, {"member": "bare amorphous InGaZnO₄", "note": "Its own record lists a doubt. A deeper minimum, in which a bond had already parted, isn't counted. It lies at whichever site of one amorphous patch its own search chose, so a difference from another member can be that of their sites.", "r²SCAN+rVV10": -4.36, "HSE06-D3(BJ)": -4.27, "rev-vdW-DF2": -3.8, "RPBE": -1.43}, {"member": "bare monoclinic ZrO₂(-111)", "note": "Its own record lists a doubt.", "r²SCAN+rVV10": -3.58, "HSE06-D3(BJ)": -3.91, "rev-vdW-DF2": -3.12, "RPBE": -0.25}, {"member": "bare β-Si₃N₄(0001)", "note": "Its value was withheld."}], "agreement": {"margin": 0.03, "all methods but RPBE": {"on_each_member's_sign": {"agree": 3, "disagree": 0}, "on_each_pair's_order": {"agree": 2, "disagree": 1}}, "all methods": {"on_each_member's_sign": {"agree": 3, "disagree": 0}, "on_each_pair's_order": {"agree": 2, "disagree": 1}}, "HSE06-D3(BJ) against r²SCAN+rVV10": {"on_each_member's_sign": {"agree": 3, "disagree": 0}, "on_each_pair's_order": {"agree": 2, "disagree": 1}, "mean_difference": -0.0867, "mean_absolute_difference_as_percent_of_the_mean_size": 3.6, "mean_absolute_difference_in_changes_between_members_as_percent_of_their_mean_size": 53.8}, "rev-vdW-DF2 against r²SCAN+rVV10": {"on_each_member's_sign": {"agree": 3, "disagree": 0}, "on_each_pair's_order": {"agree": 3, "disagree": 0}, "mean_difference": 0.527, "mean_absolute_difference_as_percent_of_the_mean_size": 12.9, "mean_absolute_difference_in_changes_between_members_as_percent_of_their_mean_size": 12.8}, "RPBE against r²SCAN+rVV10": {"on_each_member's_sign": {"agree": 3, "disagree": 0}, "on_each_pair's_order": {"agree": 3, "disagree": 0}, "mean_difference": 3.3, "mean_absolute_difference_as_percent_of_the_mean_size": 80.7, "mean_absolute_difference_in_changes_between_members_as_percent_of_their_mean_size": 89.7}}}, {"quantity": "the adsorption energy, in eV", "methods_and_checks": ["Plane-wave PAW DFT on slabs in VASP 6.6.1, with no zero-point terms. A learned potential proposed the structures, r²SCAN+rVV10 converged them, and any other method is a single point on those. This sort of step missed our check against measurements. Against 2 measured activation energies of water's and methanol's sticking on Si(001), with zero-point terms added, r²SCAN+rVV10 was off by 0.45 eV on average (123% of their mean size), and too low in each. On the same structures the error was 0.27 eV (74%) in HSE06-D3(BJ), 0.33 eV (92%) in rev-vdW-DF2, 0.15 eV (40%) in RPBE. An apparent activation energy of sticking is only a rough measure of the saddle's energy from the gas. No precursor was checked. These checks, and any counts of repeated searches, are from calculations in our DFT code, another code. On our DFT code's structures for 81 cases, VASP's barriers and energies differed from that code's by a mean 0.016 eV in r²SCAN+rVV10 (1.4% of their mean size), by 0.009 eV or less in HSE06-D3(BJ) and RPBE (under 1%), and by 0.031 eV in rev-vdW-DF2 (3%). In the 38 quickest of 64 cases that were repeated whole, r²SCAN+rVV10's values differed by a median 0.013 eV (1%). But three of those searches ended with another path or site, and had values up to fourfold, or 1.5 eV, apart. RPBE has no dispersion term, so can put a state that dispersion binds, as it does a large adsorbed molecule, far too high. The methods' agreement is therefore also counted without it."], "members": [{"member": "bare amorphous InGaZnO₄", "note": "Its own record lists a doubt. A deeper minimum, in which a bond had already parted, isn't counted. It lies at whichever site of one amorphous patch its own search chose, so a difference from another member can be that of their sites.", "r²SCAN+rVV10": -3.55, "HSE06-D3(BJ)": -3.4, "rev-vdW-DF2": -2.95, "RPBE": -0.31}, {"member": "bare monoclinic ZrO₂(-111)", "note": "Its own record lists a doubt.", "r²SCAN+rVV10": -3.03, "HSE06-D3(BJ)": -3.23, "rev-vdW-DF2": -2.51, "RPBE": 0.73}, {"member": "bare β-Si₃N₄(0001)", "note": "Its own record lists a doubt.", "r²SCAN+rVV10": -5.94, "HSE06-D3(BJ)": -6.21, "rev-vdW-DF2": -5.41, "RPBE": -2.3}], "agreement": {"margin": 0.03, "all methods but RPBE": {"on_each_member's_sign": {"agree": 3, "disagree": 0}, "on_each_pair's_order": {"agree": 3, "disagree": 0}}, "all methods": {"on_each_member's_sign": {"agree": 2, "disagree": 1}, "on_each_pair's_order": {"agree": 3, "disagree": 0}}, "HSE06-D3(BJ) against r²SCAN+rVV10": {"on_each_member's_sign": {"agree": 3, "disagree": 0}, "on_each_pair's_order": {"agree": 3, "disagree": 0}, "mean_difference": -0.107, "mean_absolute_difference_as_percent_of_the_mean_size": 5.0, "mean_absolute_difference_in_changes_between_members_as_percent_of_their_mean_size": 14.4}, "rev-vdW-DF2 against r²SCAN+rVV10": {"on_each_member's_sign": {"agree": 3, "disagree": 0}, "on_each_pair's_order": {"agree": 3, "disagree": 0}, "mean_difference": 0.55, "mean_absolute_difference_as_percent_of_the_mean_size": 13.2, "mean_absolute_difference_in_changes_between_members_as_percent_of_their_mean_size": 2.7}, "RPBE against r²SCAN+rVV10": {"on_each_member's_sign": {"agree": 2, "disagree": 1}, "on_each_pair's_order": {"agree": 3, "disagree": 0}, "mean_difference": 3.55, "mean_absolute_difference_as_percent_of_the_mean_size": 85.0, "mean_absolute_difference_in_changes_between_members_as_percent_of_their_mean_size": 17.9}}}]}